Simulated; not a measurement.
{"formula": "Ni5Ir4Si4", "space_group": "I4/m", "property": "relaxed structure and formation energy", "method": {"name": "r²SCAN", "program": "our DFT code", "known_error": "On alloys and other crystals with few anions or none in our tests, it missed measured formation enthalpies by 0.05 eV per atom and volumes by 1.5% on average. Its competing phases and elements may have used any of our builds. Put on one zero, their energies agreed within 0.13 meV per atom in nine of ten, but about one magnetic run in fifty ended in another state."}, "notes": ["A learned potential took the relaxation's first steps, and DFT finished it. No distortion of lower symmetry was looked for, except any that an order of spins or orbitals brings, so the crystal may be unstable against one.", "The values with spin–orbit coupling rest on a further run, with no atom moved. All the others leave it out. In our tests on six compounds, our DFT code and VASP differed by 0.01 eV per atom on average in the coupling's effect on the formation energy.", "The hull is built from a list of measured and predicted phases of these elements, in the same method. Most of those were relaxed by a learned potential and then loosely by DFT, which in a few left the potential's cell as it was.", "In our tests the cohesive energies of 22 transition metals missed by 0.4 eV per atom on average, and a compound carries its elements' errors in proportion.", "The states at the Fermi level are averaged over about 0.1 eV.", "A label such as Ni1 counts that element's sites, in the structure's order.", "The formation energy is relative to ferromagnetic fcc Ni, fcc Ir and diamond Si.", "Our list of phases has no other structure of this formula, so none was compared."], "structure": {"cell": {"a": 8.965, "c": 3.87}, "sites": [["Ni", "2a", 0, 0, 0], ["Ni", "8h", 0.327, 0.4114, 0], ["Ir", "8h", 0.113, 0.6225, 0], ["Si", "8h", 0.1225, 0.2298, 0]], "relaxed_in": "r²SCAN", "before_relaxation": {"source": "a calculated one from the Alexandria database", "space_group": "I4/m", "cell": {"a": 9.048, "c": 3.913}, "sites": [["Ni", "2a", 0, 0, 0], ["Ni", "8h", 0.327, 0.4102, 0], ["Ir", "8h", 0.1125, 0.6218, 0], ["Si", "8h", 0.1219, 0.2304, 0]]}}, "values": {"formation_energy_eV_per_atom": -0.443, "energy_above_hull_meV_per_atom": 95, "cohesive_energy_eV_per_atom": 5.86, "band_gap_eV": 0.0, "states_at_fermi_level_per_eV_per_atom": 0.58, "unenhanced_sommerfeld_coefficient_mJ_per_K2_per_mol_of_atoms": 1.37, "density_g_per_cm3": 12.54, "volume_Å3_per_atom": 11.96, "magnetic_order": "none", "formation_energy_with_spin_orbit_eV_per_atom": -0.432, "band_gap_with_spin_orbit_eV": 0.0, "states_at_fermi_level_with_spin_orbit_per_eV_per_atom": 0.59, "dimensions_of_bonding": 3, "is_polar": false, "nearest_neighbours_Å": {"Ni–Si": 2.33, "Ir–Si": 2.39}, "neighbours": {"Ni1": "4 Si at 2.33 Å and 8 Ni at 2.60 Å [cuboctahedron]", "Ni2": "5 Si (2 at 2.36, 1 at 2.45 and 2 at 2.75 Å), 4 Ni (2 at 2.46 and 2 at 2.60 Å) and 4 Ir (2 at 2.67, 1 at 2.69 and 1 at 2.71 Å)", "Ir": "4 Si (2 at 2.39, 1 at 2.49 and 1 at 2.51 Å), 4 Ni (2 at 2.67, 1 at 2.69 and 1 at 2.71 Å) and 5 Ir (4 at 2.87 and 1 at 2.99 Å)", "Si": "6 Ni (4 at 2.33 to 2.45 and 2 at 2.75 Å) and 4 Ir (2 at 2.39, 1 at 2.49 and 1 at 2.51 Å)"}, "shortest_distances_of_other_pairs_Å": {"Si–Si": 3.02}, "lowest_mixture_of_other_formulas": [{"formula": "NiIrSi", "space_group": "F-43m", "share_of_atoms": 0.846, "formation_energy_eV_per_atom": -0.581, "structure_is_from": "OQMD"}, {"formula": "Ni3Si", "space_group": "Pm-3m", "share_of_atoms": 0.103, "formation_energy_eV_per_atom": -0.437, "structure_is_from": "the Materials Project"}, {"formula": "NiIr", "space_group": "I4_1/amd", "share_of_atoms": 0.051, "formation_energy_eV_per_atom": -0.021, "structure_is_from": "Alexandria"}], "energy_above_that_mixture_meV_per_atom": 95}, "notes_on_the_results": {"notes": ["No lower state came from starting with parallel or opposed spins."]}, "run_times": {"relaxation_and_ground_state": ["The learned potential PET-OMat, first guess at the structure, which DFT may not use (13 atoms): 9 s on 4 vCPUs (Intel Xeon).", "Our DFT code, r²SCAN single point, 6 runs (13 atoms): from 20 s (192 k-points, light settings) to 36 s (192 k-points, spin-polarised, light settings) on 4 vCPUs (Intel Xeon), summing to 3.0 min.", "Our DFT code, r²SCAN single point, 5 runs: from 11 s (13 atoms, 648 k-points) to 33 s (26 atoms, 96 k-points, spin-polarised, light settings) on 16 vCPUs (Intel Xeon), summing to 2.0 min.", "Our DFT code, r²SCAN relaxation (13 atoms, 320 k-points, 7 steps): 8 s on 16 vCPUs (AMD EPYC).", "Our DFT code, r²SCAN single point with band energies (13 atoms, 320 k-points, bands at 195 k-points): 18 s on 16 vCPUs (Intel Xeon).", "Our DFT code, r²SCAN single point with density of states (13 atoms, 192 k-points, 1,536-point k-mesh for the density of states): 7 s on 16 vCPUs (AMD EPYC).", "Our DFT code, r²SCAN+SOC single point with density of states (13 atoms, 192 k-points, 1,536-point k-mesh for the density of states): 36 s on 16 vCPUs (Intel Xeon).", "Together these used 63 vCPU-minutes."]}}